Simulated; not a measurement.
{"formula": "K5AgO2S", "space_group": "P4/mmm", "property": "point defect", "of": {"defect": "N on O's site"}, "method": {"name": "r²SCAN+rVV10 supercell at one k-point, searched from several starting structures in PBEsol, corrected for its size, and set against HSE06's band edges", "program": "VASP 6.6.1, with our DFT code for the band edges and the permittivity, and pydefect 0.10.1 for the correction", "known_error": "Twenty-four acceptors' levels were 0.26 eV from measured ones on average, and mostly too deep; formation energies were 0.5 eV off for Schottky and Frenkel pairs, nearly all in halides, and a like calculation of neutral oxygen vacancies was 0.8 eV off."}, "notes": ["Charges from +1 to −1 were calculated, in a supercell of 54 atoms whose images lie 11.6 Å apart. There, at one mean-value k-point, away from Γ, VASP relaxed nine defect structures with PBEsol, and then, with r²SCAN+rVV10, the best at each charge that the defect held. A relaxation stops, often at its first step in the second functional, once it is predicted to gain under 4 meV more in the first or 8 meV in the second, and that gain is counted. One that runs out of steps may have up to 50 meV left. The size correction (after Kumagai and Oba) uses a static permittivity of 7.2 to 8.4 by axis.", "N₂ and O₂ are taken as no richer than at 1000 K and 1 bar, and all else is at 0 K.", "Each charge's spin was chosen at a k-point that splits degenerate levels, and in PBEsol unless another came close there, so a higher one may be the true one. Only the nearest neighbours are listed, so longer bonds may be left out. HSE06 often makes so wide a gap too narrow, by a few tenths of an eV or, in the widest, by over 2 eV, so levels may lie further from one edge or both than is given, and one just inside the true gap may be missed. The edges' error also passes into the formation energies of charged states, and of those with a shallow or localised carrier.", "The remaining notes are on the crystal's structure and ground state.", "r²SCAN+rVV10 puts Cu's and Ag's filled d levels too high, so such a compound's gap is typically 0.6 to 1.1 eV too narrow, and can close."], "caution": "Some of these results are doubtful; see the notes after them.", "values": {"host_band_gap_eV": 2.93, "stable_charges": [1, 0, -1], "transition_levels": [{"charges": "+1/0", "above_valence_band_eV": 0.86, "below_conduction_band_eV": 2.07}, {"charges": "0/-1", "above_valence_band_eV": 2.32, "below_conduction_band_eV": 0.62}], "formation_energy_with_fermi_level_at_valence_band_top_eV": {"+1": 2.12, "0": 2.99, "-1": 5.3}, "formation_energy_with_fermi_level_in_mid_gap_eV": 2.99, "growth_for_these_energies": {"favours_the_defect": "most", "chemical_potentials_from_elements_at_0_K_eV": {"N": -1.03, "O": -2.72}, "in_equilibrium_with": ["the phases into which the crystal would decompose, in its place", "N₂ gas at 1000 K and 1 bar", "solid K₂S from the Materials Project", "solid K₂SO₄ from the Materials Project"]}, "unpaired_electrons": {"+1": 2, "0": 1, "-1": 0}, "capture_of_a_carrier": {"charge_before": -1, "captures": "hole", "zero_phonon_line_eV": 2.32, "relaxation_energy_eV": 0.58, "mean_phonon_energy_meV": 42, "huang_rhys_factor": 13.7, "classical_barrier_to_nonradiative_capture_eV": 1.31, "emission_peak_if_radiative_eV": 1.74, "emission_width_at_300_K_eV": 0.45}}, "structure": {"cell": {"a": 5.166, "c": 9.114}, "sites": [["K", "1a", 0, 0, 0], ["K", "4i", 0, 0.5, 0.2394], ["Ag", "1b", 0, 0, 0.5], ["O", "2g", 0, 0, 0.2803], ["S", "1c", 0.5, 0.5, 0]], "relaxed_in": "r²SCAN+rVV10", "starting_structure": "a calculated one from the Open Quantum Materials Database"}, "ground_state": {"method": "r²SCAN+rVV10", "program": "our DFT code", "energy_above_hull_meV_per_atom": 33, "magnetic_order": "none"}, "notes_on_the_results": {"notes": ["Aligned by the mean electrostatic potential, HSE06's valence-band top lies 0.70 eV below r²SCAN+rVV10's, and its conduction-band bottom 0.47 eV above r²SCAN+rVV10's, whose gap is 1.76 eV with the supercell's settings. Unless it is said below, a deep level stays put while those edges move, so its depth changes by that edge's shift.", "At a charge of −1, it has 1 Ag at 1.94 Å and 5 K at 2.62 to 2.66 Å, where O had 1 Ag at 2.00 Å and 5 K at 2.55 to 2.61 Å. At a charge of 0, with one unpaired electron and 67% of the atoms' spin on one N, it has 1 Ag at 1.94 Å and 5 K at 2.63 to 2.72 Å, where O had 1 Ag at 2.00 Å and 5 K at 2.55 to 2.61 Å. At a charge of +1, with two unpaired electrons and 57% of the atoms' spin on one N, it has 1 Ag at 1.92 Å and 5 K at 2.72 to 2.77 Å, where O had 1 Ag at 2.00 Å and 5 K at 2.55 to 2.61 Å.", "These energies put the crystal 33 meV per atom above its competing phases of other formulas, so it is taken as level with them, which narrows the chemical potentials' range or fixes them.", "At a charge of −1 the defect can capture a hole from the valence-band top, which frees 2.32 eV. The atoms then move, by 2.1 amu^½ Å in mass-weighted distance, and give 0.58 eV to phonons, so the emission peaks at 1.74 eV. Of that relaxation, 0.36 eV is the correction for the cell's size, mostly for the ions' polarisation beyond it. The motion and its forces are only those within the cell. By the forces that set off that motion, the phonons' mean energy is 42 meV, and so the Huang–Rhys factor is 14. That makes the band 0.37 eV wide at half its height in the cold, and 0.45 eV at 300 K. The two states' parabolas cross 1.3 eV up, which is the classical barrier to capture without light. Any error in HSE06's gap passes into these energies. Stiff modes rule the phonons' mean energy, so the Huang–Rhys factor is a lower bound. The hole is taken from its band's edge, though by this method it first traps itself in this crystal, by 0.43 eV, which would lower the zero-phonon line by as much. In our tests in GaN, this method's emission peaks were 0.15 to 0.9 eV too low.", "At a charge of +1 at least one starting structure didn't settle, or rearranged the whole cell, and is left out."]}, "run_times": {"this_property": ["Our DFT code, r²SCAN single point, 2 runs (9 atoms): 5 s (75 k-points) and 7 s (150 k-points) on 4 vCPUs.", "Our DFT code, r²SCAN single point with band energies, 3 runs (9 atoms): from 5 s (75 k-points, bands at 22 k-points) to 15 s (75 k-points, bands at 45 k-points) on 4 vCPUs (Intel Xeon), summing to 34 s.", "Our DFT code, HSE06 single point with band energies (9 atoms, 75 k-points, bands at 3 k-points): 51 s on 16 vCPUs (Intel Xeon).", "Our DFT code, r²SCAN DFPT Γ-point phonons, permittivity and Born charges with their ground state (9 atoms, 64 k-points, further k-points of its own for the field's response): 59 s on 4 vCPUs (Intel Xeon Platinum 8488C).", "pydefect, finite-size charge corrections, 15 runs: 2 to 4 s each on 4 vCPUs (AMD EPYC), summing to 32 s.", "Its runs, timed or not, include those on the perfect crystal, and any on an element, but not those behind its hull of competing phases."]}}